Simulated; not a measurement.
{"formula": "Pd2GeO6", "space_group": "Pnnm", "property": "electric field gradients and quadrupole couplings", "method": {"name": "r²SCAN", "program": "dft", "known_error": "In our tests on 74 crystals, 83 quadrupole couplings of various elements lay typically 10% from the measured ones, and within 25% four times in five, though small ones can be far off."}, "notes": ["The gradients are for atoms at rest. Vzz is the tensor's principal value of largest size. A coupling is the size of eQVzz/h, for the isotope's tabulated quadrupole moment Q (Stone, IAEA, INDC(NDS)-0833, 2021). A site's number counts its element's sites in the structure's order."], "caution": "Some of these results are doubtful; see the notes after them.", "values": {"sites": {"Pd": {"Vzz_1e21_V_per_m2": null}, "Ge": {"Vzz_1e21_V_per_m2": 3.45, "asymmetry": 0.88, "isotope": "73Ge", "quadrupole_coupling_size_MHz": 16.3, "highest_NQR_line_MHz": 2.54}, "O1": {"Vzz_1e21_V_per_m2": -8.54, "asymmetry": 0.26, "Vzz_axis": "at 43° to its shortest bond (to Ge)", "isotope": "17O", "quadrupole_coupling_size_MHz": 5.29, "highest_NQR_line_MHz": 1.57}, "O2": {"Vzz_1e21_V_per_m2": -16.5, "asymmetry": 0.4, "Vzz_axis": "at 75° to its shortest bond (to Ge)", "isotope": "17O", "quadrupole_coupling_size_MHz": 10.2, "highest_NQR_line_MHz": 2.97}}}, "structure": {"cell": {"a": 4.321, "b": 5.057, "c": 8.546}, "sites": [["Pd", "4e", 0, 0, 0.1779], ["Ge", "2c", 0, 0.5, 0], ["O", "4g", 0.2214, 0.1767, 0], ["O", "8h", 0.2482, 0.6688, 0.1539]], "relaxed_in": "r²SCAN", "starting_structure": "a calculated one from the Open Quantum Materials Database"}, "ground_state": {"method": "r²SCAN", "program": "dft", "energy_above_hull_meV_per_atom": 47, "magnetic_order": "none"}, "notes_on_the_results": {"notes": ["In 10²¹ V/m², Vzz comes out as −4.57 (asymmetry 0.05) at Pd. That isn't given as a value, since it's what is left of large parts that cancel, on which our codes have disagreed.", "By Löwdin's projections, O1's p orbital along the axis of Vzz holds 1.73 electrons, and the two across it 1.54 each on average; O2's p orbital along the axis of Vzz holds 1.88 electrons, and the two across it 1.51 each on average. These counts move charge from anions to cations, so they compare only between sites with like neighbours, and to about 0.03 electron. In our tests such counts followed large changes of a gradient, but not always those of about 10%.", "Where the asymmetry is near 1, Vzz's sign and axis say little.", "The remaining notes are on the crystal's structure and ground state.", "In our tests on compounds of Rh, Ir, Pd, Pt or Au with oxygen or a halogen, so narrow a gap in r²SCAN was typically 45 to 65% narrower than HSE06's, which may itself be too wide."]}, "run_times": {"this_property": ["r²SCAN single point with electric field gradients (18 atoms, 180 k-points): 13 s on 4 vCPUs (AMD EPYC).", "r²SCAN single point (18 atoms, 180 k-points): 20 s on 4 vCPUs (AMD EPYC).", "Together these used 2.2 vCPU-minutes."]}}